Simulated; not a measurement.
{"formula": "Mg3FePd12", "space_group": "P4/mmm", "property": "Bader charges", "method": {"name": "r²SCAN, with Bader's analysis of the density", "program": "our DFT code", "known_error": "In our tests on over 100 crystals, our DFT code's and VASP's mean charges of an element differed by 0.01 e in the median, and by about 0.3 e at most, in perchlorates, where our DFT code's match a calculation with all the electrons."}, "notes": ["Sites are numbered by element in the order of the structure's list, and are given only where an element's atoms differ by 0.05 e or more.", "A Bader charge is not an oxidation state: in a salt it's usually smaller, and in an alloy it also counts how the atoms share the space.", "Our own script averages the atoms' charges, and gives any maximum of the density on a bond between two like atoms of a non-metal or metalloid to those atoms.", "Electrons between the atoms, as in an electride, count as an atom's unless the density has a maximum there.", "The remaining notes are on the crystal's structure and ground state.", "r²SCAN puts the magnetic metals Cr, Fe and Co too low in energy beside many of their compounds, so one that has been made can seem unstable, most of all where that element is among its competing phases.", "r²SCAN can give a metal moments that are too large, or that the real one lacks, and can choose the wrong order."], "caution": "The crystal's structure or ground state is in some doubt; see the notes after the results.", "structure": {"cell": {"a": 3.912, "c": 15.667}, "sites": [["Mg", "1a", 0, 0, 0], ["Mg", "2g", 0, 0, 0.2525], ["Fe", "1b", 0, 0, 0.5], ["Pd", "1c", 0.5, 0.5, 0], ["Pd", "1d", 0.5, 0.5, 0.5], ["Pd", "2h", 0.5, 0.5, 0.2535], ["Pd", "4i", 0, 0.5, 0.1266], ["Pd", "4i", 0, 0.5, 0.3807]], "relaxed_in": "r²SCAN", "starting_structure": "a calculated one from the Alexandria database"}, "values": {"mean_charges_e": {"Mg": 1.62, "Fe": 0.86, "Pd": -0.48}, "charges_of_unlike_sites_e": {"Pd1": -0.56, "Pd2": -0.25, "Pd3": -0.57, "Pd4": -0.54, "Pd5": -0.41}, "mean_basin_volumes_Å3": {"Mg": 5.4, "Fe": 10.7, "Pd": 17.7}}, "ground_state": {"method": "r²SCAN", "program": "our DFT code", "energy_above_hull_meV_per_atom": 11, "magnetic_order": "ferromagnetic", "kind_of_order_is_decided_in_this_method": false}, "notes_on_the_results": {"notes": ["The remaining notes are on the crystal's structure and ground state.", "The magnetic order is undecided, since the lowest states are too close to rank with confidence."]}, "run_times": {"this_property": ["Our DFT code, r²SCAN single point with Bader charges (16 atoms, 1,152 k-points, spin-polarised): 1.7 min on 16 vCPUs (AMD EPYC)."]}}